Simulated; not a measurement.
{"formula": "YNiSn2", "space_group": "Immm", "property": "electric field gradients and quadrupole couplings", "method": {"name": "r²SCAN", "program": "our DFT code", "known_error": "In our tests on 74 crystals, 83 quadrupole couplings of various elements lay typically 10% from the measured ones, and within 25% four times in five, though small ones can be far off."}, "notes": ["The gradients are for atoms at rest. Vzz is the tensor's principal value of largest size. A coupling is the size of eQVzz/h, for the isotope's tabulated quadrupole moment Q (Stone, IAEA, INDC(NDS)-0833, 2021). A site's number counts its element's sites in the structure's order.", "Spin–orbit coupling is left out, which can move the gradients at and beside Sn. In our tests it moved some heavy elements' by next to nothing, and Bi's in Bi₂Se₃ by over half.", "The gradient at Ni is less sure than the known error says. In our repeats of gradients over 0.3 × 10²¹ V/m² that passed our other checks, our DFT code's and VASP's sizes differed by over a quarter at 17 of 48 sites of Ni and 12 of 44 of Ir, against 4% of all others."], "caution": "Some of these results are doubtful; see the notes after them.", "values": {"sites": {"Y1": {"Vzz_1e21_V_per_m2": 2.27, "asymmetry": 0.86}, "Y2": {"Vzz_1e21_V_per_m2": -1.52, "asymmetry": 0.37}, "Ni": {"Vzz_1e21_V_per_m2": 1.7, "asymmetry": 0.8, "Vzz_axis": "at 89° to its shortest bond (to Sn)", "isotope": "61Ni", "quadrupole_coupling_size_MHz": 6.66, "highest_NQR_line_MHz": 3.67}, "Sn1": {"Vzz_1e21_V_per_m2": -18.5, "asymmetry": 0.04}, "Sn2": {"Vzz_1e21_V_per_m2": 7.71, "asymmetry": 0.75}, "Sn3": {"Vzz_1e21_V_per_m2": 18.5, "asymmetry": 0.07}}}, "structure": {"cell": {"a": 4.411, "b": 9.147, "c": 17.139}, "sites": [["Y", "4g", 0, 0.2363, 0], ["Y", "4i", 0, 0, 0.2045], ["Ni", "8l", 0, 0.2531, 0.3523], ["Sn", "4i", 0, 0, 0.4168], ["Sn", "4j", 0.5, 0, 0.0804], ["Sn", "8l", 0, 0.3362, 0.1972]], "relaxed_in": "r²SCAN", "starting_structure": "a calculated one from the Alexandria database"}, "ground_state": {"method": "r²SCAN", "program": "our DFT code", "energy_above_hull_meV_per_atom": 32, "magnetic_order": "none"}, "notes_on_the_results": {"notes": ["By Löwdin's projections, Ni's d orbitals hold 8.95 electrons, and dxy + dx²−y² − (dxz + dyz)/2 − dz² is +0.03, with z along the axis of Vzz. These counts move charge from anions to cations, so they compare only between sites with like neighbours, and to about 0.03 electron. A positive imbalance makes Vzz more positive, but uneven p orbitals, which aren't counted, often outweigh it.", "At Y1, Y2, Sn1, Sn2 and Sn3, a coarser mesh of k-points may change the gradient by up to a quarter, or by 0.04 × 10²¹ V/m² where it is small.", "Where the asymmetry is near 1, Vzz's sign and axis say little.", "The remaining notes are on the crystal's structure and ground state.", "The crystal lies 32 meV per atom above another structure of this formula, one from the Materials Project in space group Pnma."]}, "run_times": {"this_property": ["Our DFT code, r²SCAN single point with electric field gradients, 2 runs (16 atoms): 21 s (288 k-points) and 37 s (648 k-points) on 16 vCPUs (Intel Xeon).", "Our DFT code, r²SCAN single point (16 atoms, 288 k-points): 35 s on 16 vCPUs (Intel Xeon).", "Together these used 25 vCPU-minutes."]}}